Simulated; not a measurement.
{"formula": "TiVO3", "space_group": "R-3", "property": "magnetic ordering temperature, exchange couplings and magnons", "method": {"name": "r²SCAN linear response, with a classical Monte Carlo", "program": "The DFT code and UppASD 6.0.2", "known_error": "On insulators it came within a fifth of the measured ordering temperature for 10 of 16 in our first test, but within a quarter for only 3 of 11 in a second, where it gave 0.5 to 5 times the measured one."}, "notes": ["The spins are turned slightly, with all the electrons free to relax, and the energy is mapped on E = −Σ J e·e over pairs of unit vectors, so a positive J favours parallel spins.", "The magnons are from linear spin-wave theory without anisotropy.", "The response is on a k-mesh of 196 points, with 212 empty bands and a smearing of 0.05 eV.", "The response leaves out the U with which the crystal was relaxed.", "The Curie–Weiss temperature is much rougher than an ordering temperature, and can have the wrong sign where couplings compete.", "A coupling's neighbours are the number of such pairs that an atom of its first site has, on average.", "With the same couplings, quantum spins S would have mean-field and Curie–Weiss temperatures (S + 1)/S times as large as these classical ones.", "The remaining notes are on the crystal's structure and ground state.", "In our tests on oxides, the gap in r²SCAN with a U missed measured ones by 0.5 eV on average, and was about as often too wide as too narrow.", "r²SCAN+U can choose the wrong magnetic order, or give one to a crystal that really has none."], "structure": {"cell": {"a": 5.081, "c": 14.08}, "sites": [["Ti", "6c", 0, 0, 0.1466], ["V", "6c", 0, 0, 0.3465], ["O", "18f", 0.0177, 0.3162, 0.7542]], "relaxed_in": "r²SCAN+U (U = 1.4 eV on Ti and 1 eV on V)", "starting_structure": "a calculated one from the Materials Project"}, "values": {"neel_temperature_K": 469, "mean_field_temperature_K": 904, "curie_weiss_temperature_K": -932, "model_keeps_the_order": true, "magnon_bandwidth_meV": 183, "fastest_magnon_speed_km_per_s": 59, "slowest_magnon_speed_km_per_s": 24, "mean_spins_with_what_they_induce_μB": {"V": 2.54}, "chief_couplings": [{"pair": "V–V", "distance_Å": 2.96, "neighbours": 3, "spins": "opposed", "J_meV": -75.7}, {"pair": "V–V", "distance_Å": 5.08, "neighbours": 6, "spins": "parallel", "J_meV": -0.8}, {"pair": "V–V", "distance_Å": 5.53, "neighbours": 6, "spins": "opposed", "J_meV": -1.0}]}, "ground_state": {"method": "r²SCAN+U", "program": "dft", "energy_above_hull_meV_per_atom": 0, "magnetic_order": "antiferromagnetic"}, "notes_on_the_results": {"notes": ["In this calculation it is an insulator.", "All of one atom's couplings add up to: V +234 meV. In such a sum each counts as positive where it favours this order. The model fades them out between 7 and 14 Å, and each sum is of the faded ones, though the chief couplings are given whole. In the model, parallel spins lie 237 meV per spin above this order, with the structure held.", "In the model this order is stable against every small turn, so no spiral, canting or other order lies lower."]}, "run_times": {"this_property": ["r²SCAN single point (20 atoms, 81 k-points, spin-polarised, light settings): 14 s on 4 vCPUs (AMD EPYC).", "r²SCAN single point with exchange couplings (20 atoms, 196 k-points, spin-polarised): 16 min on 16 vCPUs (Intel Xeon).", "UppASD, classical Heisenberg Monte Carlo temperature scan with the model's ground state and spin waves (4 spins and 424 couplings per cell, supercells of some thousands of spins): 36 s on 16 vCPUs (AMD EPYC).", "Together these used 4.6 vCPU-hours."]}}